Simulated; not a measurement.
{"material": "amorphous Ca₀.₆Al₀.₄O₁.₂ on 4H-SiC", "family": "amorphous insulators on GaN and silicon carbide", "design": {"channel": "4H-SiC", "host": "Ca", "guest": "Al", "share": 0.4, "nitrogen": 0}, "what": "one periodic stack of amorphous Ca₀.₆Al₀.₄O₁.₂ and 4H-SiC(0001), with two interfaces", "formula": "Al20Ca30C120H24O72Si120", "method": "Quenched from the melt with the learned potential PET-MAD, and partly relaxed in r²SCAN with the channel's inner planes held. The barriers use this stack's line-up, HSE06 edges for the channel, and dielectric-dependent PBE0 edges for the vibrating glass. The channel is two mirrored halves, whose backs are capped with hydrogen and face each other across a gap.", "check_against_measurements": {"summary": "Barriers for holes were compared with 18 photoemission values from three groups, mostly of simple oxides on GaN. A change of insulator within one group's values was 0.63 eV off, against 1.03 eV for predicting no change, but among the metal oxides alone it was hardly better than predicting no change. Barriers for electrons failed the same check (1.6 eV off, no better than no change), and oxynitrides, the interface's own dipole and the other properties are unchecked.", "properties": {"barrier for holes": {"bar": "missed, with an error in a change of 0.63 eV, where 0.5 was allowed and predicting no change gives 1.03", "least_change_taken_as_resolved": "0.65 eV"}}, "failed": {"barrier for electrons": "an error in a change of 1.63 eV, against a bar of 0.50 and 1.60 for predicting no change"}}, "known_limit": "Against 12 measured cases on GaN and SiC, ten of this method's conduction edges were within about 0.8 eV, as often high as low. MgO's was about 3 eV too low, and that of an oxide of Al and Ti 1.5 eV too high. So a change in the barrier for electrons between insulators was no better than predicting none.", "caveats": ["By our own rule, a cell is partly crystallised if its cations' strongest Bragg peak is over half a perfect crystal's. Glassy ones have 0.15 to 0.4 of it, and some lie between.", "The hybrid's gaps of these glasses can miss those of real films by about 2 eV either way. Silica's is 9.9 eV against a measured 8.9 (Afanas'ev and Stesmans, 2000), and MgO's barriers on GaN are 2.3 eV for holes and 0.1 for electrons, against a measured 1.2 and 2.8 (Supardan and colleagues, 2019)."], "quench_ps": 13.8, "partly_crystallised": false, "strongest_bragg_peak_of_the_cations": 0.298, "barriers_ev": {"electrons": -0.141, "holes": 2.993}, "r2scan_gap_at_one_k_point_ev": 1.793, "largest_force_left_ev_angstrom": 0.098, "structure_from_learned_potential": {"lattice_angstrom": [[9.228, 5.328, 0.0], [-9.228, 5.328, 0.0], [0.0, 0.0, 50.13]], "sites_fractional": [["Si", 0.9997, 0.5055, 0.5484], ["Si", 0.1652, 0.8391, 0.5481], ["Si", 0.0007, 0.0091, 0.5468], ["Si", 0.1653, 0.3395, 0.5445], ["Si", 0.3334, 0.6703, 0.5478], ["Si", 0.3321, 0.1697, 0.5447], ["Si", 0.4956, 0.4999, 0.5478], ["Si", 0.6661, 0.8342, 0.5472], ["Si", 0.4994, 0.9988, 0.5471], ["Si", 0.6651, 0.3342, 0.5469], ["Si", 0.8313, 0.6687, 0.5477], ["Si", 0.8291, 0.1683, 0.5468], ["C", 0.1659, 0.6712, 0.5352], ["C", 0.3326, 0.0017, 0.5344], ["C", 0.1656, 0.1711, 0.5331], ["C", 0.3329, 0.504, 0.5339], ["C", 0.4997, 0.8338, 0.5342], ["C", 0.4995, 0.3361, 0.5341], ["C", 0.6646, 0.6661, 0.5348], ["C", 0.8329, 0.0027, 0.5344], ["C", 0.6639, 0.1676, 0.5339], ["C", 0.833, 0.5031, 0.535], ["C", 0.9978, 0.8382, 0.5353], ["C", 0.9971, 0.3375, 0.5344], ["Si", 0.1665, 0.6675, 0.4972], ["Si", 0.3333, 0.9998, 0.4966], ["Si", 0.1661, 0.1671, 0.4958], ["Si", 0.3337, 0.5012, 0.4964], ["Si", 0.4998, 0.8332, 0.4967], ["Si", 0.5003, 0.3341, 0.4965], ["Si", 0.6662, 0.6663, 0.4969], ["Si", 0.8331, 0.0002, 0.4967], ["Si", 0.666, 0.1666, 0.4966], ["Si", 0.8335, 0.5006, 0.497], ["Si", 0.9993, 0.834, 0.497], ["Si", 0.9992, 0.3344, 0.4966], ["C", 0.1667, 0.5, 0.484], ["C", 0.3333, 0.8333, 0.484], ["C", 0.1667, 1.0, 0.484], ["C", 0.3333, 0.3333, 0.484], ["C", 0.5, 0.6667, 0.484], ["C", 0.5, 0.1667, 0.484], ["C", 0.6667, 0.5, 0.484], ["C", 0.8333, 0.8333, 0.484], ["C", 0.6667, 1.0, 0.484], ["C", 0.8333, 0.3333, 0.484], ["C", 0.0, 0.6667, 0.484], ["C", 0.0, 0.1667, 0.484], ["Si", 0.1667, 0.5, 0.4462], ["Si", 0.3333, 0.8333, 0.4462], ["Si", 0.1667, 1.0, 0.4462], ["Si", 0.3333, 0.3333, 0.4462], ["Si", 0.5, 0.6667, 0.4462], ["Si", 0.5, 0.1667, 0.4462], ["Si", 0.6667, 0.5, 0.4462], ["Si", 0.8333, 0.8333, 0.4462], ["Si", 0.6667, 1.0, 0.4462], ["Si", 0.8333, 0.3333, 0.4462], ["Si", 0.0, 0.6667, 0.4462], ["Si", 0.0, 0.1667, 0.4462], ["C", 0.1667, 0.6667, 0.4336], ["C", 0.3333, 0.0, 0.4336], ["C", 0.1667, 0.1667, 0.4336], ["C", 0.3333, 0.5, 0.4336], ["C", 0.5, 0.8333, 0.4336], ["C", 0.5, 0.3333, 0.4336], ["C", 0.6667, 0.6667, 0.4336], ["C", 0.8333, 0.0, 0.4336], ["C", 0.6667, 0.1667, 0.4336], ["C", 0.8333, 0.5, 0.4336], ["C", 0.0, 0.8333, 0.4336], ["C", 0.0, 0.3333, 0.4336], ["Si", 0.1667, 0.6667, 0.396], ["Si", 0.3333, 0.0, 0.396], ["Si", 0.1667, 0.1667, 0.396], ["Si", 0.3333, 0.5, 0.396], ["Si", 0.5, 0.8333, 0.396], ["Si", 0.5, 0.3333, 0.396], ["Si", 0.6667, 0.6667, 0.396], ["Si", 0.8333, 0.0, 0.396], ["Si", 0.6667, 0.1667, 0.396], ["Si", 0.8333, 0.5, 0.396], ["Si", 0.0, 0.8333, 0.396], ["Si", 0.0, 0.3333, 0.396], ["C", 1.0, 0.5, 0.3835], ["C", 0.1667, 0.8333, 0.3835], ["C", 0.0, 0.0, 0.3835], ["C", 0.1667, 0.3333, 0.3835], ["C", 0.3333, 0.6667, 0.3835], ["C", 0.3333, 0.1667, 0.3835], ["C", 0.5, 0.5, 0.3835], ["C", 0.6667, 0.8333, 0.3835], ["C", 0.5, 1.0, 0.3835], ["C", 0.6667, 0.3333, 0.3835], ["C", 0.8333, 0.6667, 0.3835], ["C", 0.8333, 0.1667, 0.3835], ["Si", 1.0, 0.5, 0.3458], ["Si", 0.1667, 0.8333, 0.3458], ["Si", 0.0, 0.0, 0.3458], ["Si", 0.1667, 0.3333, 0.3458], ["Si", 0.3333, 0.6667, 0.3458], ["Si", 0.3333, 0.1667, 0.3458], ["Si", 0.5, 0.5, 0.3458], ["Si", 0.6667, 0.8333, 0.3458], ["Si", 0.5, 1.0, 0.3458], ["Si", 0.6667, 0.3333, 0.3458], ["Si", 0.8333, 0.6667, 0.3458], ["Si", 0.8333, 0.1667, 0.3458], ["C", 0.1667, 0.6667, 0.3332], ["C", 0.3333, 0.0, 0.3332], ["C", 0.1667, 0.1667, 0.3332], ["C", 0.3333, 0.5, 0.3332], ["C", 0.5, 0.8333, 0.3332], ["C", 0.5, 0.3333, 0.3332], ["C", 0.6667, 0.6667, 0.3332], ["C", 0.8333, 0.0, 0.3332], ["C", 0.6667, 0.1667, 0.3332], ["C", 0.8333, 0.5, 0.3332], ["C", 0.0, 0.8333, 0.3332], ["C", 0.0, 0.3333, 0.3332], ["H", 0.1667, 0.6667, 0.3118], ["H", 0.3333, 0.0, 0.3118], ["H", 0.1667, 0.1667, 0.3118], ["H", 0.3333, 0.5, 0.3118], ["H", 0.5, 0.8333, 0.3118], ["H", 0.5, 0.3333, 0.3118], ["H", 0.6667, 0.6667, 0.3118], ["H", 0.8333, 0.0, 0.3118], ["H", 0.6667, 0.1667, 0.3118], ["H", 0.8333, 0.5, 0.3118], ["H", 0.0, 0.8333, 0.3118], ["H", 0.0, 0.3333, 0.3118], ["Si", 0.006, 0.5037, 0.9984], ["Si", 0.1702, 0.8437, 0.9982], ["Si", 0.0027, 0.0047, 0.0012], ["Si", 0.1705, 0.3365, 0.0004], ["Si", 0.338, 0.6713, 0.001], ["Si", 0.3413, 0.1732, 0.0008], ["Si", 0.5059, 0.5034, 0.9994], ["Si", 0.6712, 0.8348, 0.9991], ["Si", 0.5001, 0.9975, 0.999], ["Si", 0.6714, 0.337, 0.0008], ["Si", 0.8381, 0.6702, 0.002], ["Si", 0.8367, 0.1703, 0.9989], ["C", 0.1693, 0.6732, 0.0113], ["C", 0.3371, 0.0035, 0.0124], ["C", 0.1711, 0.1706, 0.0128], ["C", 0.3382, 0.5026, 0.0123], ["C", 0.5048, 0.8352, 0.0126], ["C", 0.5057, 0.3386, 0.0129], ["C", 0.6693, 0.6685, 0.0129], ["C", 0.8353, 0.003, 0.0123], ["C", 0.6676, 0.1676, 0.0116], ["C", 0.8395, 0.5021, 0.0125], ["C", 0.0035, 0.8378, 0.0129], ["C", 0.0036, 0.3371, 0.0122], ["Si", 0.1667, 0.6681, 0.0497], ["Si", 0.3339, 0.0001, 0.05], ["Si", 0.1672, 0.1674, 0.0504], ["Si", 0.3345, 0.5004, 0.0502], ["Si", 0.501, 0.8338, 0.0501], ["Si", 0.5009, 0.3343, 0.0505], ["Si", 0.6665, 0.6669, 0.0504], ["Si", 0.8333, 0.0005, 0.05], ["Si", 0.6666, 0.1665, 0.0498], ["Si", 0.8349, 0.5, 0.0503], ["Si", 0.001, 0.8342, 0.0504], ["Si", 0.0004, 0.3341, 0.0499], ["C", 0.1667, 0.5, 0.0627], ["C", 0.3333, 0.8333, 0.0627], ["C", 0.1667, 1.0, 0.0627], ["C", 0.3333, 0.3333, 0.0627], ["C", 0.5, 0.6667, 0.0627], ["C", 0.5, 0.1667, 0.0627], ["C", 0.6667, 0.5, 0.0627], ["C", 0.8333, 0.8333, 0.0627], ["C", 0.6667, 1.0, 0.0627], ["C", 0.8333, 0.3333, 0.0627], ["C", 0.0, 0.6667, 0.0627], ["C", 0.0, 0.1667, 0.0627], ["Si", 0.1667, 0.5, 0.1005], ["Si", 0.3333, 0.8333, 0.1005], ["Si", 0.1667, 1.0, 0.1005], ["Si", 0.3333, 0.3333, 0.1005], ["Si", 0.5, 0.6667, 0.1005], ["Si", 0.5, 0.1667, 0.1005], ["Si", 0.6667, 0.5, 0.1005], ["Si", 0.8333, 0.8333, 0.1005], ["Si", 0.6667, 1.0, 0.1005], ["Si", 0.8333, 0.3333, 0.1005], ["Si", 0.0, 0.6667, 0.1005], ["Si", 0.0, 0.1667, 0.1005], ["C", 0.1667, 0.6667, 0.113], ["C", 0.3333, 0.0, 0.113], ["C", 0.1667, 0.1667, 0.113], ["C", 0.3333, 0.5, 0.113], ["C", 0.5, 0.8333, 0.113], ["C", 0.5, 0.3333, 0.113], ["C", 0.6667, 0.6667, 0.113], ["C", 0.8333, 0.0, 0.113], ["C", 0.6667, 0.1667, 0.113], ["C", 0.8333, 0.5, 0.113], ["C", 0.0, 0.8333, 0.113], ["C", 0.0, 0.3333, 0.113], ["Si", 0.1667, 0.6667, 0.1507], ["Si", 0.3333, 0.0, 0.1507], ["Si", 0.1667, 0.1667, 0.1507], ["Si", 0.3333, 0.5, 0.1507], ["Si", 0.5, 0.8333, 0.1507], ["Si", 0.5, 0.3333, 0.1507], ["Si", 0.6667, 0.6667, 0.1507], ["Si", 0.8333, 0.0, 0.1507], ["Si", 0.6667, 0.1667, 0.1507], ["Si", 0.8333, 0.5, 0.1507], ["Si", 0.0, 0.8333, 0.1507], ["Si", 0.0, 0.3333, 0.1507], ["C", 1.0, 0.5, 0.1631], ["C", 0.1667, 0.8333, 0.1631], ["C", 0.0, 0.0, 0.1631], ["C", 0.1667, 0.3333, 0.1631], ["C", 0.3333, 0.6667, 0.1631], ["C", 0.3333, 0.1667, 0.1631], ["C", 0.5, 0.5, 0.1631], ["C", 0.6667, 0.8333, 0.1631], ["C", 0.5, 1.0, 0.1631], ["C", 0.6667, 0.3333, 0.1631], ["C", 0.8333, 0.6667, 0.1631], ["C", 0.8333, 0.1667, 0.1631], ["Si", 1.0, 0.5, 0.2009], ["Si", 0.1667, 0.8333, 0.2009], ["Si", 0.0, 0.0, 0.2009], ["Si", 0.1667, 0.3333, 0.2009], ["Si", 0.3333, 0.6667, 0.2009], ["Si", 0.3333, 0.1667, 0.2009], ["Si", 0.5, 0.5, 0.2009], ["Si", 0.6667, 0.8333, 0.2009], ["Si", 0.5, 1.0, 0.2009], ["Si", 0.6667, 0.3333, 0.2009], ["Si", 0.8333, 0.6667, 0.2009], ["Si", 0.8333, 0.1667, 0.2009], ["C", 0.1667, 0.6667, 0.2135], ["C", 0.3333, 0.0, 0.2135], ["C", 0.1667, 0.1667, 0.2135], ["C", 0.3333, 0.5, 0.2135], ["C", 0.5, 0.8333, 0.2135], ["C", 0.5, 0.3333, 0.2135], ["C", 0.6667, 0.6667, 0.2135], ["C", 0.8333, 0.0, 0.2135], ["C", 0.6667, 0.1667, 0.2135], ["C", 0.8333, 0.5, 0.2135], ["C", 0.0, 0.8333, 0.2135], ["C", 0.0, 0.3333, 0.2135], ["H", 0.1667, 0.6667, 0.2348], ["H", 0.3333, 0.0, 0.2348], ["H", 0.1667, 0.1667, 0.2348], ["H", 0.3333, 0.5, 0.2348], ["H", 0.5, 0.8333, 0.2348], ["H", 0.5, 0.3333, 0.2348], ["H", 0.6667, 0.6667, 0.2348], ["H", 0.8333, 0.0, 0.2348], ["H", 0.6667, 0.1667, 0.2348], ["H", 0.8333, 0.5, 0.2348], ["H", 0.0, 0.8333, 0.2348], ["H", 0.0, 0.3333, 0.2348], ["O", 0.1591, 0.8481, 0.5806], ["Ca", 0.9862, 0.3175, 0.6055], ["O", 0.168, 0.8748, 0.966], ["O", 0.6697, 0.6028, 0.8563], ["O", 0.4292, 0.767, 0.8139], ["O", 0.8478, 0.8719, 0.8266], ["Ca", 0.6692, 0.9393, 0.8295], ["O", 0.6607, 0.3316, 0.5795], ["O", 0.7429, 0.8448, 0.6365], ["O", 0.1696, 0.121, 0.9247], ["O", 0.1283, 0.4964, 0.6343], ["O", 0.9676, 0.2922, 0.9011], ["O", 0.9813, 0.508, 0.745], ["Al", 0.6859, 0.5103, 0.9542], ["Ca", 0.8403, 0.8992, 0.7806], ["Ca", 0.9147, 0.4782, 0.9124], ["O", 0.9403, 0.6723, 0.8277], ["O", 0.6722, 0.8342, 0.5794], ["Al", 0.8653, 0.9931, 0.6564], ["O", 0.668, 0.8603, 0.7463], ["O", 0.5227, 0.4999, 0.9659], ["Ca", 0.0857, 0.9406, 0.8238], ["O", 0.3463, 0.5094, 0.8467], ["O", 0.5002, 0.9932, 0.5795], ["Ca", 0.3186, 0.5025, 0.6079], ["Ca", 0.512, 0.5721, 0.7755], ["Al", 0.8815, 0.3771, 0.721], ["Ca", 0.9568, 0.6317, 0.7811], ["Ca", 0.8432, 0.0802, 0.7223], ["O", 0.7061, 0.268, 0.9034], ["O", 0.0839, 0.9284, 0.7777], ["Al", 0.4998, 0.6022, 0.8651], ["Al", 0.7822, 0.6843, 0.8274], ["O", 0.6074, 0.6781, 0.6974], ["Al", 0.3192, 0.8424, 0.8083], ["O", 0.4186, 0.5593, 0.7335], ["O", 0.9015, 0.1582, 0.6409], ["Ca", 0.1908, 0.6426, 0.6698], ["O", 0.4078, 0.7905, 0.7134], ["Al", 0.1856, 0.1945, 0.5926], ["O", 0.2093, 0.7587, 0.7777], ["Ca", 0.7408, 0.577, 0.6765], ["O", 0.8387, 0.1751, 0.9668], ["Al", 0.2957, 0.5747, 0.8186], ["O", 0.1758, 0.3508, 0.9673], ["O", 0.2328, 0.5008, 0.9211], ["Ca", 0.5994, 0.0376, 0.7671], ["Al", 0.353, 0.9204, 0.7083], ["O", 0.0149, 0.0125, 0.9682], ["Ca", 0.4804, 0.1541, 0.6011], ["O", 0.7783, 0.4111, 0.6967], ["Ca", 0.3514, 0.3666, 0.9296], ["Ca", 0.8121, 0.4884, 0.6069], ["O", 0.0248, 0.5059, 0.9651], ["Ca", 0.9921, 0.8573, 0.6059], ["O", 0.4836, 0.4957, 0.5803], ["O", 0.3306, 0.666, 0.5802], ["O", 0.7344, 0.2077, 0.7345], ["O", 0.0459, 0.7542, 0.6408], ["Al", 0.1854, 0.0396, 0.9531], ["Ca", 0.5556, 0.7916, 0.6657], ["O", 0.2194, 0.8428, 0.8362], ["O", 0.1942, 0.8493, 0.6892], ["Ca", 0.1166, 0.3117, 0.6627], ["Al", 0.0787, 0.6635, 0.8457], ["O", 0.1298, 0.5512, 0.8293], ["Al", 0.1853, 0.5121, 0.9531], ["O", 0.8316, 0.6615, 0.9694], ["O", 0.3414, 0.1795, 0.9682], ["O", 0.6429, 0.488, 0.637], ["O", 0.3327, 0.6619, 0.9683], ["Ca", 0.2154, 0.576, 0.7528], ["Al", 0.1346, 0.912, 0.6614], ["O", 0.2332, 0.2695, 0.6247], ["O", 0.7897, 0.8041, 0.8982], ["Ca", 0.6769, 0.9978, 0.6068], ["O", 0.024, 0.9914, 0.6651], ["Al", 0.6938, 0.614, 0.8931], ["O", 0.2958, 0.5044, 0.7875], ["O", 0.9754, 0.309, 0.7009], ["O", 0.3196, 0.1735, 0.5776], ["O", 0.8234, 0.1654, 0.5789], ["Ca", 0.6525, 0.6614, 0.6057], ["Al", 0.4376, 0.5071, 0.6999], ["Ca", 0.6529, 0.1654, 0.9432], ["O", 0.5034, 0.5297, 0.897], ["O", 0.7474, 0.5563, 0.9216], ["O", 0.7804, 0.0629, 0.8661], ["O", 0.8316, 0.6695, 0.5812], ["Al", 0.251, 0.9413, 0.7679], ["O", 0.5958, 0.1273, 0.6366], ["Al", 0.4381, 0.0039, 0.6536], ["O", 0.709, 0.0067, 0.9154], ["Ca", 0.8525, 0.8322, 0.941], ["Ca", 0.2011, 0.716, 0.6087], ["O", 0.6752, 0.8268, 0.9668], ["Ca", 0.5535, 0.242, 0.7166], ["Ca", 0.4258, 0.3023, 0.6509], ["O", 0.3023, 0.0455, 0.6453], ["O", 0.3522, 0.0095, 0.7379], ["O", 0.4904, 0.0569, 0.6875], ["Ca", 0.1516, 0.4623, 0.8764], ["O", 0.3303, 0.5175, 0.6748], ["O", 0.476, 0.3707, 0.6938], ["Ca", 0.5043, 0.8133, 0.9397], ["O", 0.6767, 0.3541, 0.9677], ["O", 0.4942, 0.9806, 0.9668], ["Al", 0.5412, 0.7474, 0.7236], ["O", 0.555, 0.7844, 0.8703], ["Ca", 0.9989, 0.1832, 0.9363], ["Al", 0.7136, 0.9071, 0.8865], ["O", 0.1649, 0.3341, 0.5779], ["O", 0.7272, 0.6389, 0.7933], ["O", 0.754, 0.9914, 0.6832], ["O", 0.0444, 0.6024, 0.8784], ["O", 0.3943, 0.0144, 0.7924], ["O", 0.0241, 0.0398, 0.5804], ["O", 0.9985, 0.5073, 0.5814], ["Al", 0.7883, 0.1736, 0.8923], ["O", 0.7617, 0.0437, 0.7916], ["Ca", 0.7581, 0.204, 0.6709], ["O", 0.3842, 0.8229, 0.6459]]}, "structure_after_r2scan": {"lattice_angstrom": [[9.228, 5.328, 0.0], [-9.228, 5.328, 0.0], [0.0, 0.0, 50.13]], "sites_fractional": [["Si", 0.9988, 0.4999, 0.5481], ["Si", 0.1652, 0.8343, 0.5476], ["Si", 0.999, 0.0044, 0.5461], ["Si", 0.1645, 0.3351, 0.5443], ["Si", 0.3332, 0.6662, 0.548], ["Si", 0.3319, 0.1652, 0.5446], ["Si", 0.4934, 0.495, 0.5474], ["Si", 0.6653, 0.8299, 0.5469], ["Si", 0.4976, 0.9979, 0.5469], ["Si", 0.6687, 0.3349, 0.5465], ["Si", 0.8323, 0.6659, 0.5475], ["Si", 0.8244, 0.1611, 0.5464], ["C", 0.1658, 0.6668, 0.5353], ["C", 0.331, 0.9982, 0.534], ["C", 0.1657, 0.1679, 0.5331], ["C", 0.3315, 0.5006, 0.5338], ["C", 0.499, 0.8317, 0.5346], ["C", 0.4995, 0.3325, 0.5342], ["C", 0.6639, 0.662, 0.5349], ["C", 0.8313, 0.9982, 0.534], ["C", 0.6629, 0.166, 0.5337], ["C", 0.8349, 0.5019, 0.5345], ["C", 0.998, 0.835, 0.5351], ["C", 0.9952, 0.3316, 0.5346], ["Si", 0.1665, 0.6667, 0.4972], ["Si", 0.3331, 0.9992, 0.4964], ["Si", 0.1663, 0.1667, 0.4958], ["Si", 0.3335, 0.5007, 0.4964], ["Si", 0.4996, 0.8328, 0.4969], ["Si", 0.5003, 0.3334, 0.4965], ["Si", 0.666, 0.6654, 0.4969], ["Si", 0.8328, 0.9994, 0.4965], ["Si", 0.6658, 0.1664, 0.4965], ["Si", 0.8339, 0.5005, 0.4968], ["Si", 0.9993, 0.8334, 0.4969], ["Si", 0.9987, 0.3333, 0.4966], ["C", 0.1667, 0.5, 0.484], ["C", 0.3333, 0.8333, 0.484], ["C", 0.1667, 1.0, 0.484], ["C", 0.3333, 0.3333, 0.484], ["C", 0.5, 0.6667, 0.484], ["C", 0.5, 0.1667, 0.484], ["C", 0.6667, 0.5, 0.484], ["C", 0.8333, 0.8333, 0.484], ["C", 0.6667, 1.0, 0.484], ["C", 0.8333, 0.3333, 0.484], ["C", 0.0, 0.6667, 0.484], ["C", 0.0, 0.1667, 0.484], ["Si", 0.1667, 0.5, 0.4462], ["Si", 0.3333, 0.8333, 0.4462], ["Si", 0.1667, 1.0, 0.4462], ["Si", 0.3333, 0.3333, 0.4462], ["Si", 0.5, 0.6667, 0.4462], ["Si", 0.5, 0.1667, 0.4462], ["Si", 0.6667, 0.5, 0.4462], ["Si", 0.8333, 0.8333, 0.4462], ["Si", 0.6667, 1.0, 0.4462], ["Si", 0.8333, 0.3333, 0.4462], ["Si", 0.0, 0.6667, 0.4462], ["Si", 0.0, 0.1667, 0.4462], ["C", 0.1667, 0.6667, 0.4336], ["C", 0.3333, 0.0, 0.4336], ["C", 0.1667, 0.1667, 0.4336], ["C", 0.3333, 0.5, 0.4336], ["C", 0.5, 0.8333, 0.4336], ["C", 0.5, 0.3333, 0.4336], ["C", 0.6667, 0.6667, 0.4336], ["C", 0.8333, 0.0, 0.4336], ["C", 0.6667, 0.1667, 0.4336], ["C", 0.8333, 0.5, 0.4336], ["C", 0.0, 0.8333, 0.4336], ["C", 0.0, 0.3333, 0.4336], ["Si", 0.1667, 0.6667, 0.396], ["Si", 0.3333, 0.0, 0.396], ["Si", 0.1667, 0.1667, 0.396], ["Si", 0.3333, 0.5, 0.396], ["Si", 0.5, 0.8333, 0.396], ["Si", 0.5, 0.3333, 0.396], ["Si", 0.6667, 0.6667, 0.396], ["Si", 0.8333, 0.0, 0.396], ["Si", 0.6667, 0.1667, 0.396], ["Si", 0.8333, 0.5, 0.396], ["Si", 0.0, 0.8333, 0.396], ["Si", 0.0, 0.3333, 0.396], ["C", 1.0, 0.5, 0.3835], ["C", 0.1667, 0.8333, 0.3835], ["C", 0.0, 0.0, 0.3835], ["C", 0.1667, 0.3333, 0.3835], ["C", 0.3333, 0.6667, 0.3835], ["C", 0.3333, 0.1667, 0.3835], ["C", 0.5, 0.5, 0.3835], ["C", 0.6667, 0.8333, 0.3835], ["C", 0.5, 1.0, 0.3835], ["C", 0.6667, 0.3333, 0.3835], ["C", 0.8333, 0.6667, 0.3835], ["C", 0.8333, 0.1667, 0.3835], ["Si", 1.0, 0.5, 0.3458], ["Si", 0.1667, 0.8333, 0.3458], ["Si", 0.0, 0.0, 0.3458], ["Si", 0.1667, 0.3333, 0.3458], ["Si", 0.3333, 0.6667, 0.3458], ["Si", 0.3333, 0.1667, 0.3458], ["Si", 0.5, 0.5, 0.3458], ["Si", 0.6667, 0.8333, 0.3458], ["Si", 0.5, 1.0, 0.3458], ["Si", 0.6667, 0.3333, 0.3458], ["Si", 0.8333, 0.6667, 0.3458], ["Si", 0.8333, 0.1667, 0.3458], ["C", 0.1667, 0.6667, 0.3332], ["C", 0.3333, 0.0, 0.3332], ["C", 0.1667, 0.1667, 0.3332], ["C", 0.3333, 0.5, 0.3332], ["C", 0.5, 0.8333, 0.3332], ["C", 0.5, 0.3333, 0.3332], ["C", 0.6667, 0.6667, 0.3332], ["C", 0.8333, 0.0, 0.3332], ["C", 0.6667, 0.1667, 0.3332], ["C", 0.8333, 0.5, 0.3332], ["C", 0.0, 0.8333, 0.3332], ["C", 0.0, 0.3333, 0.3332], ["H", 0.1667, 0.6667, 0.3118], ["H", 0.3333, 0.0, 0.3118], ["H", 0.1667, 0.1667, 0.3118], ["H", 0.3333, 0.5, 0.3118], ["H", 0.5, 0.8333, 0.3118], ["H", 0.5, 0.3333, 0.3118], ["H", 0.6667, 0.6667, 0.3118], ["H", 0.8333, 0.0, 0.3118], ["H", 0.6667, 0.1667, 0.3118], ["H", 0.8333, 0.5, 0.3118], ["H", 0.0, 0.8333, 0.3118], ["H", 0.0, 0.3333, 0.3118], ["Si", 0.0025, 0.5003, 0.9987], ["Si", 0.168, 0.84, 0.9983], ["Si", 0.0003, 0.0016, 0.0011], ["Si", 0.1684, 0.3327, 0.0011], ["Si", 0.3342, 0.6666, 0.0008], ["Si", 0.3386, 0.1701, 0.0007], ["Si", 0.504, 0.5008, 0.9996], ["Si", 0.6699, 0.8324, 0.9993], ["Si", 0.4972, 0.9951, 0.9993], ["Si", 0.6692, 0.334, 0.0008], ["Si", 0.8362, 0.6678, 0.0019], ["Si", 0.8347, 0.1672, 0.9986], ["C", 0.1672, 0.6703, 0.0113], ["C", 0.3348, 0.0011, 0.0124], ["C", 0.1691, 0.1673, 0.0129], ["C", 0.3366, 0.5001, 0.0124], ["C", 0.5019, 0.8317, 0.0122], ["C", 0.5033, 0.3355, 0.0128], ["C", 0.668, 0.6664, 0.0129], ["C", 0.8338, 0.001, 0.0122], ["C", 0.6664, 0.1653, 0.0115], ["C", 0.8371, 0.4999, 0.0125], ["C", 0.0015, 0.835, 0.0128], ["C", 0.0012, 0.3339, 0.0122], ["Si", 0.1664, 0.6677, 0.0497], ["Si", 0.3334, 0.9998, 0.05], ["Si", 0.1668, 0.1667, 0.0505], ["Si", 0.3345, 0.5, 0.0502], ["Si", 0.5004, 0.833, 0.05], ["Si", 0.5004, 0.3337, 0.0504], ["Si", 0.6663, 0.6665, 0.0503], ["Si", 0.8332, 0.0002, 0.05], ["Si", 0.6664, 0.1662, 0.0497], ["Si", 0.8345, 0.4996, 0.0503], ["Si", 0.0005, 0.8336, 0.0503], ["Si", 0.9997, 0.3333, 0.0499], ["C", 0.1667, 0.5, 0.0627], ["C", 0.3333, 0.8333, 0.0627], ["C", 0.1667, 1.0, 0.0627], ["C", 0.3333, 0.3333, 0.0627], ["C", 0.5, 0.6667, 0.0627], ["C", 0.5, 0.1667, 0.0627], ["C", 0.6667, 0.5, 0.0627], ["C", 0.8333, 0.8333, 0.0627], ["C", 0.6667, 1.0, 0.0627], ["C", 0.8333, 0.3333, 0.0627], ["C", 0.0, 0.6667, 0.0627], ["C", 0.0, 0.1667, 0.0627], ["Si", 0.1667, 0.5, 0.1005], ["Si", 0.3333, 0.8333, 0.1005], ["Si", 0.1667, 1.0, 0.1005], ["Si", 0.3333, 0.3333, 0.1005], ["Si", 0.5, 0.6667, 0.1005], ["Si", 0.5, 0.1667, 0.1005], ["Si", 0.6667, 0.5, 0.1005], ["Si", 0.8333, 0.8333, 0.1005], ["Si", 0.6667, 1.0, 0.1005], ["Si", 0.8333, 0.3333, 0.1005], ["Si", 0.0, 0.6667, 0.1005], ["Si", 0.0, 0.1667, 0.1005], ["C", 0.1667, 0.6667, 0.113], ["C", 0.3333, 0.0, 0.113], ["C", 0.1667, 0.1667, 0.113], ["C", 0.3333, 0.5, 0.113], ["C", 0.5, 0.8333, 0.113], ["C", 0.5, 0.3333, 0.113], ["C", 0.6667, 0.6667, 0.113], ["C", 0.8333, 0.0, 0.113], ["C", 0.6667, 0.1667, 0.113], ["C", 0.8333, 0.5, 0.113], ["C", 0.0, 0.8333, 0.113], ["C", 0.0, 0.3333, 0.113], ["Si", 0.1667, 0.6667, 0.1507], ["Si", 0.3333, 0.0, 0.1507], ["Si", 0.1667, 0.1667, 0.1507], ["Si", 0.3333, 0.5, 0.1507], ["Si", 0.5, 0.8333, 0.1507], ["Si", 0.5, 0.3333, 0.1507], ["Si", 0.6667, 0.6667, 0.1507], ["Si", 0.8333, 0.0, 0.1507], ["Si", 0.6667, 0.1667, 0.1507], ["Si", 0.8333, 0.5, 0.1507], ["Si", 0.0, 0.8333, 0.1507], ["Si", 0.0, 0.3333, 0.1507], ["C", 1.0, 0.5, 0.1631], ["C", 0.1667, 0.8333, 0.1631], ["C", 0.0, 0.0, 0.1631], ["C", 0.1667, 0.3333, 0.1631], ["C", 0.3333, 0.6667, 0.1631], ["C", 0.3333, 0.1667, 0.1631], ["C", 0.5, 0.5, 0.1631], ["C", 0.6667, 0.8333, 0.1631], ["C", 0.5, 1.0, 0.1631], ["C", 0.6667, 0.3333, 0.1631], ["C", 0.8333, 0.6667, 0.1631], ["C", 0.8333, 0.1667, 0.1631], ["Si", 1.0, 0.5, 0.2009], ["Si", 0.1667, 0.8333, 0.2009], ["Si", 0.0, 0.0, 0.2009], ["Si", 0.1667, 0.3333, 0.2009], ["Si", 0.3333, 0.6667, 0.2009], ["Si", 0.3333, 0.1667, 0.2009], ["Si", 0.5, 0.5, 0.2009], ["Si", 0.6667, 0.8333, 0.2009], ["Si", 0.5, 1.0, 0.2009], ["Si", 0.6667, 0.3333, 0.2009], ["Si", 0.8333, 0.6667, 0.2009], ["Si", 0.8333, 0.1667, 0.2009], ["C", 0.1667, 0.6667, 0.2135], ["C", 0.3333, 0.0, 0.2135], ["C", 0.1667, 0.1667, 0.2135], ["C", 0.3333, 0.5, 0.2135], ["C", 0.5, 0.8333, 0.2135], ["C", 0.5, 0.3333, 0.2135], ["C", 0.6667, 0.6667, 0.2135], ["C", 0.8333, 0.0, 0.2135], ["C", 0.6667, 0.1667, 0.2135], ["C", 0.8333, 0.5, 0.2135], ["C", 0.0, 0.8333, 0.2135], ["C", 0.0, 0.3333, 0.2135], ["H", 0.1667, 0.6667, 0.2348], ["H", 0.3333, 0.0, 0.2348], ["H", 0.1667, 0.1667, 0.2348], ["H", 0.3333, 0.5, 0.2348], ["H", 0.5, 0.8333, 0.2348], ["H", 0.5, 0.3333, 0.2348], ["H", 0.6667, 0.6667, 0.2348], ["H", 0.8333, 0.0, 0.2348], ["H", 0.6667, 0.1667, 0.2348], ["H", 0.8333, 0.5, 0.2348], ["H", 0.0, 0.8333, 0.2348], ["H", 0.0, 0.3333, 0.2348], ["O", 0.1594, 0.8378, 0.5801], ["Ca", 0.973, 0.2904, 0.6039], ["O", 0.1648, 0.8678, 0.9659], ["O", 0.6526, 0.5735, 0.8572], ["O", 0.4016, 0.6909, 0.8094], ["O", 0.838, 0.8343, 0.8258], ["Ca", 0.656, 0.9002, 0.8286], ["O", 0.6771, 0.3435, 0.579], ["O", 0.6906, 0.8049, 0.6365], ["O", 0.1636, 0.1082, 0.9243], ["O", 0.0981, 0.4607, 0.6341], ["O", 0.9377, 0.2525, 0.9001], ["O", 0.9315, 0.4458, 0.7464], ["Al", 0.684, 0.5057, 0.9545], ["Ca", 0.8218, 0.8528, 0.7801], ["Ca", 0.9009, 0.4537, 0.9123], ["O", 0.913, 0.6203, 0.8266], ["O", 0.6706, 0.8239, 0.5791], ["Al", 0.8216, 0.9492, 0.6556], ["O", 0.6225, 0.8051, 0.7466], ["O", 0.521, 0.4966, 0.966], ["Ca", 0.0717, 0.8906, 0.8234], ["O", 0.3207, 0.4547, 0.8477], ["O", 0.4945, 0.9985, 0.5792], ["Ca", 0.3121, 0.4865, 0.6086], ["Ca", 0.4841, 0.5691, 0.7771], ["Al", 0.8363, 0.3225, 0.7211], ["Ca", 0.9232, 0.5842, 0.7802], ["Ca", 0.804, 0.0304, 0.7213], ["O", 0.6888, 0.2531, 0.9026], ["O", 0.054, 0.8598, 0.7775], ["Al", 0.4767, 0.564, 0.8649], ["Al", 0.7609, 0.6442, 0.8274], ["O", 0.5666, 0.6272, 0.6975], ["Al", 0.2907, 0.7692, 0.8058], ["O", 0.3726, 0.5165, 0.7336], ["O", 0.8649, 0.1181, 0.6402], ["Ca", 0.1605, 0.5974, 0.6699], ["O", 0.3821, 0.7532, 0.708], ["Al", 0.1818, 0.1836, 0.5914], ["O", 0.178, 0.6892, 0.7755], ["Ca", 0.6965, 0.5238, 0.6764], ["O", 0.8348, 0.1696, 0.9662], ["Al", 0.2609, 0.4997, 0.8184], ["O", 0.1737, 0.3436, 0.968], ["O", 0.1967, 0.4625, 0.9215], ["Ca", 0.5709, 0.9852, 0.7663], ["Al", 0.3122, 0.8724, 0.7061], ["O", 0.0112, 0.0071, 0.968], ["Ca", 0.5001, 0.1778, 0.6007], ["O", 0.7338, 0.3586, 0.6971], ["Ca", 0.3439, 0.3517, 0.9322], ["Ca", 0.8276, 0.4941, 0.609], ["O", 0.0175, 0.4985, 0.9654], ["Ca", 0.0039, 0.8572, 0.6051], ["O", 0.4758, 0.4843, 0.5799], ["O", 0.3299, 0.6558, 0.5807], ["O", 0.6893, 0.1505, 0.7333], ["O", 0.9942, 0.7022, 0.6388], ["Al", 0.1802, 0.0307, 0.9533], ["Ca", 0.5126, 0.7474, 0.6662], ["O", 0.1959, 0.7801, 0.8333], ["O", 0.1469, 0.794, 0.6884], ["Ca", 0.0802, 0.2708, 0.6615], ["Al", 0.0517, 0.607, 0.8439], ["O", 0.1008, 0.4917, 0.8279], ["Al", 0.1743, 0.4994, 0.9538], ["O", 0.8289, 0.6582, 0.9691], ["O", 0.3356, 0.1746, 0.9679], ["O", 0.6089, 0.4336, 0.6365], ["O", 0.3237, 0.6503, 0.9679], ["Ca", 0.1564, 0.4826, 0.7552], ["Al", 0.0831, 0.854, 0.661], ["O", 0.2116, 0.2426, 0.6246], ["O", 0.7557, 0.7843, 0.8993], ["Ca", 0.6518, 0.9743, 0.6058], ["O", 0.9751, 0.9366, 0.6642], ["Al", 0.6748, 0.5952, 0.8942], ["O", 0.2573, 0.4213, 0.7881], ["O", 0.9362, 0.2595, 0.7015], ["O", 0.3193, 0.1648, 0.5777], ["O", 0.8072, 0.1465, 0.5784], ["Ca", 0.6495, 0.6449, 0.6039], ["Al", 0.395, 0.4586, 0.7005], ["Ca", 0.6453, 0.1585, 0.9434], ["O", 0.4844, 0.5054, 0.8978], ["O", 0.7415, 0.5443, 0.9214], ["O", 0.7416, 0.0315, 0.8648], ["O", 0.8374, 0.6674, 0.581], ["Al", 0.2199, 0.8739, 0.7668], ["O", 0.5529, 0.088, 0.6365], ["Al", 0.3918, 0.9591, 0.6514], ["O", 0.6612, 0.9797, 0.9133], ["Ca", 0.8471, 0.8264, 0.9409], ["Ca", 0.1847, 0.6901, 0.6071], ["O", 0.6746, 0.8253, 0.9668], ["Ca", 0.5077, 0.191, 0.7172], ["Ca", 0.3871, 0.2475, 0.6519], ["O", 0.2456, 0.9874, 0.644], ["O", 0.3129, 0.9519, 0.7368], ["O", 0.4389, 0.0172, 0.6856], ["Ca", 0.1286, 0.4189, 0.8775], ["O", 0.2899, 0.4711, 0.6753], ["O", 0.4307, 0.3201, 0.6947], ["Ca", 0.4984, 0.8113, 0.9421], ["O", 0.6741, 0.3493, 0.9675], ["O", 0.4883, 0.9779, 0.9671], ["Al", 0.4985, 0.6997, 0.7227], ["O", 0.5284, 0.7473, 0.8667], ["Ca", 0.0023, 0.1841, 0.9367], ["Al", 0.6717, 0.8766, 0.8859], ["O", 0.1635, 0.3263, 0.5778], ["O", 0.6955, 0.6015, 0.7937], ["O", 0.7131, 0.949, 0.6829], ["O", 0.0261, 0.5602, 0.877], ["O", 0.3664, 0.9426, 0.7904], ["O", 0.0198, 0.0323, 0.5797], ["O", 0.9979, 0.4956, 0.5812], ["Al", 0.7565, 0.1456, 0.8913], ["O", 0.7387, 0.9935, 0.7897], ["Ca", 0.7152, 0.1598, 0.6703], ["O", 0.345, 0.7789, 0.645]]}, "definitions": "The barrier for holes is the channel's valence edge less the insulator's, and that for electrons is the insulator's conduction edge less the channel's. By our own rule, the glass's valence edge passes over one filled level for every 20 anions, which in oxides usually puts it 0.2 to 0.7 eV under the highest, and with nitrogen can put it further. Its conduction edge passes over up to as many empty levels that are spread over fewer than ten atoms.", "run_times": ["r²SCAN and HSE06 on the channel's crystal (8 atoms): 8 s on 16 vCPUs (Intel Xeon).", "melt, quench and vibrations of the glass with PET-MAD, 6 runs (121 atoms): 2,445 to 3,901 s each on 4 vCPUs (AMD EPYC).", "r²SCAN relaxation of the glass in the DFT code, 6 runs (121 atoms): 90 to 848 s each on 16 vCPUs (AMD EPYC).", "levels of the glass in the DFT code, once with HSE06 and twice with dielectric-dependent PBE0, 6 runs (121 atoms): 281 to 535 s each on 16 vCPUs (AMD EPYC, Intel Xeon).", "melt and quench of the insulator on the channel with PET-MAD, 10 runs (290 atoms): 707 to 3,096 s each on 16 vCPUs (AMD EPYC, Intel Xeon).", "r²SCAN relaxation of the stack in the DFT code, 10 runs (386 atoms): 170 to 411 s each on 16 vCPUs (AMD EPYC, Intel Xeon)."]}